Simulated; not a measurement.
{"title": "Next cycle's ligand exchange, on α-cristobalite SiO₂(101) with 4.9 single silanols per nm²: first MgCp₂ binds at O–H and loses Cp as CpH; then H₂O replaces the grafted group's Cp with OH, releasing CpH; and in this step Hf(NMe₂)₄ binds at the grafted group's O–H and loses NMe₂ as HNMe₂", "sort": "next cycle's ligand exchange", "process": "Steps of this sort occur in a precursor's half-cycle of atomic layer deposition. These molecules and this surface are one of many combinations that were calculated for comparison, and need not be a working process.", "equation": "Mg–O–H* + Hf(NMe₂)₄ → Mg–O–Hf(NMe₂)₃* + HNMe₂", "notation": "A star marks what is bound to the surface. The atoms before a grafted atom count the surface's hydrogens that its ligands have taken, and it may be bonded to more. Cp is cyclopentadienyl and NMe₂ is dimethylamido.", "surface": "α-cristobalite SiO₂(101) with 4.9 single silanols per nm², carrying the product of O–H* + MgCp₂ → O–Mg(C₅H₅)* + CpH, and then of O–Mg(C₅H₅)* + H₂O → O–Mg(OH)* + CpH. As first prepared, its Mg atom was bonded to two O and one OH of the face's own", "molecules": ["MgCp₂, bis(cyclopentadienyl)magnesium", "H₂O, water", "Hf(NMe₂)₄, tetrakis(dimethylamido)hafnium (TDMAH)", "HNMe₂, dimethylamine"], "series": [{"series": "on α-cristobalite SiO₂(101) with 4.9 single silanols per nm²: first MgCp₂ binds at O–H and loses Cp as CpH; then H₂O replaces the grafted group's Cp with OH, releasing CpH; and in this step M(NMe₂)₄ binds at the grafted group's O–H and loses NMe₂ as HNMe₂", "what_changes": "the central atom M", "here": "Hf"}, {"series": "on α-cristobalite SiO₂(101) with 4.9 single silanols per nm²: first MgCp₂ binds at O–H and loses Cp as CpH; then H₂O replaces the grafted group's Cp with OH, releasing CpH; and in this step HfL₄ binds at the grafted group's O–H and loses L as HL", "what_changes": "the ligand L", "here": "NMe₂"}, {"series": "on α-cristobalite SiO₂(101) with 4.9 single silanols per nm², at a grafted M–OH: Hf(NMe₂)₄ binds at O–H and loses NMe₂ as HNMe₂", "what_changes": "the hydroxide or amide that is grafted beneath", "here": "Mg(OH)"}], "method": {"slab": "The slab was cut from the bulk crystal, with two sheets of tetrahedra. Its lowest layers are held at the bulk's places, and their cut bonds are capped with H. Its top was annealed with the learned potential PET-MAD-S 1.6, and r²SCAN+rVV10 then chose among several forms. The cell has r²SCAN+rVV10's own lattice constants. For this record DFT relaxed all but the 40 held atoms of the slab's 114 (MgSi₃₂H₁₆O₆₅), in a periodic cell of 12.86 by 12.86 Å at 99° (1.63 nm²) that is 27.5 Å high.", "dft": "Plane-wave PAW DFT in our DFT code, with a cutoff of 540 eV (around which the plane waves fade out), the Γ point alone, Gaussian smearing of 0.01 eV and a dipole correction. Each gas is one molecule in a box, at the same cutoff. Structures were converged on r²SCAN+rVV10's own forces, to 0.03 eV/Å unless a doubt says otherwise, by our optimiser, in which a learned potential only chooses the next point. Each energy is then a single point with a search for lower electronic states, magnetic ones included. The values in HSE06-D3(BJ), rev-vdW-DF2, RPBE and ωB97M-V are such single points on r²SCAN+rVV10's structures, and not those methods' own minima or saddles. RPBE has no dispersion term, so can put a state that dispersion binds, as it does a large adsorbed molecule, far too high.", "search": "Paths were searched with the potential PET-MAD (PET-MAD-S 1.6, learned from r²SCAN without spin), with D3(BJ) added. From 2 choices of reacting atoms it relaxed 224 poses with the bonds half made, tried to climb from 32 of them to saddles, and drove the bonds from 20 other starts, and found 22 paths, repeats included. A second learned potential made 171 further searches for saddles and relaxed 200 poses of the adsorbed gas. The path that is given began as the second potential's proposal. 10 of the lowest paths were then tried in DFT. The record gives one that runs downhill from the gas if there is one, and otherwise the lowest, preferring those without side reactions. Each saddle has a negative curvature in DFT, and was followed down on both sides. A lower path, or another reaction altogether, may exist. Any barrier between the gas and the path's start wasn't searched for in DFT.", "zero_point_terms": "They are harmonic, from the vibrations of 18 atoms at and around the reacting bonds, with all the others held. Each is for r²SCAN+rVV10's own states, and needn't suit a method whose value is between others. None is given for a value whose free molecule isn't wholly among those atoms.", "warnings": "The optimiser's points go through the program's interface for dynamics, which can warn of a trajectory's energy whenever the search jumps to an unrelated structure. A real change of electronic state at a given structure shows against its single point, and is then listed as a doubt."}, "known_errors": ["This sort of step missed our check against measurements. Against 4 measured apparent activation energies, of silanes with silica's OH and of water with Al–CH₃, with zero-point terms added, r²SCAN+rVV10 was off by 0.27 eV on average (31% of their mean size), and too low in 2. On the same structures the error was 0.26 eV (30%) in HSE06-D3(BJ), 0.28 eV (33%) in rev-vdW-DF2, 0.48 eV (56%) in RPBE. Of 5 differences over 0.3 eV between those cases, r²SCAN+rVV10 had the right sign in 3, and was off by 0.45 eV (55%) on average. One reference was measured in supercritical CO₂, and one is our slope through two measured rates. No barrier of a metal precursor, or on a nitride, was checked. As a rough test of energies, one molecule's ligand exchanges in r²SCAN+rVV10 released this share of a whole cycle's measured heat, which includes the film's condensation: 72% for Al₂O₃.", "In 97 random steps of this kind, searched with one potential, a second search with twice the tries found a path more than 0.1 eV lower, or one with no barrier, in 16, where barriers averaged 0.9 eV. Three slower ones hadn't ended, and neither search can find a mechanism that wasn't among its routes.", "On our structures, mostly of non-metals, VASP's single points repeated 133 of r²SCAN+rVV10's barriers to 0.008 eV on average (1% of their mean size), and 159 reaction energies to 0.012 eV (1%). A finer k-mesh moved such values by under 0.01 eV on average (under 1%), and by 0.17 eV at most.", "Energies are electronic ones, extrapolated to no smearing, with no zero-point, thermal or entropy terms and no spin–orbit coupling. They hold for this slab and coverage, and the slab's size wasn't varied for this case."], "doubts": ["Some of these results are doubtful; see the notes after them."], "reacting_bonds": {"site_and_mechanism": "at an OH bonded to one Mg, with that group's own hydrogen", "bonds_to_form": ["H114–N126", "Hf115–O112"], "bonds_to_break": ["O112–H114"], "bonds_free_to_break_or_stay": ["Hf115–N126"]}, "outcome": "One saddle was found on the path. The path's largest rise is from the path's end to the products apart.", "values": [{"quantity": "barrier", "definition": "The energy of the saddle less that of the adsorbed complex. The path itself starts 0.35 eV above the latter, and no barrier between those two was calculated. In RPBE, another of the path's saddles or minima gives a larger value, which is the one given.", "eV": {"r²SCAN+rVV10": 0.73, "HSE06-D3(BJ)": 0.63, "rev-vdW-DF2": 0.56, "RPBE": 0.42, "ωB97M-V": 0.8}, "agreement": "The slab's 4 methods with dispersion span 0.24 eV, or 33% of r²SCAN+rVV10's value.", "zero_point_term_to_add_eV": {"r²SCAN+rVV10": -0.09}}, {"quantity": "saddle's energy from the gas"}, {"quantity": "reverse barrier", "definition": "The energy of the saddle less that of the path's end.", "eV": {"r²SCAN+rVV10": 1.14, "HSE06-D3(BJ)": 1.13, "rev-vdW-DF2": 1.11, "RPBE": 1.03, "ωB97M-V": 1.2}, "agreement": "The slab's 4 methods with dispersion span 0.09 eV, or 8% of r²SCAN+rVV10's value.", "zero_point_term_to_add_eV": {"r²SCAN+rVV10": -0.18}}, {"quantity": "largest rise", "definition": "Each method's own largest rise from one state to a later one, between the reactants and the products, among the states that it calculated. In r²SCAN+rVV10 it's from the path's end to the products apart.", "eV": {"r²SCAN+rVV10": 1.26, "HSE06-D3(BJ)": 1.19, "rev-vdW-DF2": 1.13, "RPBE": 0.42, "ωB97M-V": 1.28}, "agreement": "The slab's 4 methods with dispersion span 0.15 eV, or 12% of r²SCAN+rVV10's value.", "zero_point_term_to_add_eV": {"r²SCAN+rVV10": -0.07}}, {"quantity": "adsorption energy"}, {"quantity": "reaction energy"}, {"quantity": "reaction energy to the lowest product found"}, {"quantity": "reaction energy before anything leaves"}, {"quantity": "desorption energy of what leaves", "definition": "The energy of the products apart less that of the path's end. It includes the surface's relaxation afterwards, and no barrier to it was searched for.", "eV": {"r²SCAN+rVV10": 1.26, "HSE06-D3(BJ)": 1.19, "rev-vdW-DF2": 1.13, "RPBE": 0.24, "ωB97M-V": 1.28}, "agreement": "The slab's 4 methods with dispersion agree on the sign, and span 0.15 eV, or 12% of r²SCAN+rVV10's value. RPBE, without dispersion, has the same sign as r²SCAN+rVV10.", "zero_point_term_to_add_eV": {"r²SCAN+rVV10": -0.07}}], "rate_constants": {"about": "log₁₀ of rates in s⁻¹ over one saddle at one site, by harmonic transition-state theory. Each takes its method's energies, and r²SCAN+rVV10's quantum vibrations of the atoms that the zero-point terms cover, with those under 50 cm⁻¹ raised to that. The spread is that of the methods with dispersion. It isn't the whole error, since tunnelling, other paths, anharmonic motion and the other atoms' entropy are left out. None is given where a barrier is too low for the theory, or from a molecule that the method binds by under 3kT. They haven't been checked against measurements, and aren't rates of growth or etching.", "tables": [{"of": "From the adsorbed complex over the saddle. The molecule can desorb instead, so this doesn't rank gases by how readily they react. In RPBE another saddle or minimum gives a larger rise, so there the step is probably slower. The products lie above this saddle, so the whole step can be far slower.", "rates": [{"celsius": 100, "log10_per_second": {"r²SCAN+rVV10": 4.0, "HSE06-D3(BJ)": 5.3, "rev-vdW-DF2": 6.3, "RPBE": null, "ωB97M-V": 3.0}, "spread_in_decades": 3.3}, {"celsius": 200, "log10_per_second": {"r²SCAN+rVV10": 5.8, "HSE06-D3(BJ)": 6.8, "rev-vdW-DF2": 7.6, "RPBE": null, "ωB97M-V": 5.1}, "spread_in_decades": 2.5}, {"celsius": 300, "log10_per_second": {"r²SCAN+rVV10": 7.0, "HSE06-D3(BJ)": 7.9, "rev-vdW-DF2": 8.5, "RPBE": null, "ωB97M-V": 6.4}, "spread_in_decades": 2.1}, {"celsius": 400, "log10_per_second": {"r²SCAN+rVV10": 7.9, "HSE06-D3(BJ)": 8.6, "rev-vdW-DF2": 9.1, "RPBE": null, "ωB97M-V": 7.3}, "spread_in_decades": 1.8}]}, {"of": "Backwards from the path's end over the saddle. The molecule can desorb instead, so this doesn't rank gases by how readily they react.", "rates": [{"celsius": 100, "log10_per_second": {"r²SCAN+rVV10": 0.0, "HSE06-D3(BJ)": 0.0, "rev-vdW-DF2": 0.3, "RPBE": 1.5, "ωB97M-V": -1.0}, "spread_in_decades": 1.3}, {"celsius": 200, "log10_per_second": {"r²SCAN+rVV10": 2.8, "HSE06-D3(BJ)": 2.8, "rev-vdW-DF2": 3.1, "RPBE": 4.0, "ωB97M-V": 2.1}, "spread_in_decades": 1.0}, {"celsius": 300, "log10_per_second": {"r²SCAN+rVV10": 4.7, "HSE06-D3(BJ)": 4.7, "rev-vdW-DF2": 4.9, "RPBE": 5.6, "ωB97M-V": 4.1}, "spread_in_decades": 0.8}, {"celsius": 400, "log10_per_second": {"r²SCAN+rVV10": 6.0, "HSE06-D3(BJ)": 6.0, "rev-vdW-DF2": 6.2, "RPBE": null, "ωB97M-V": 5.5}, "spread_in_decades": 0.7}]}]}, "notes": ["In the search for the lowest product the protons around the graft could move. So its bridging O usually keeps an H, with a neighbouring group having lost one instead, and the graft can gain a further bond to the surface. The equation shows neither."], "states": {"about": "All of these are r²SCAN+rVV10's, unless a key names another method. An atom's number is its place in the cell, and a bonded neighbour is any atom within about 1.3 times the sum of the covalent radii, which at a saddle can be a mere contact. Energies count from the surface before the step, with any arriving gas far away. An imaginary wavenumber is from DFT's curvature along a direction that the optimiser's model gave, so its size is a lower limit. Stiff vibrations are the harmonic ones above 1300 cm⁻¹, of the atoms around the reacting bonds alone. A slab's gap and edges are those of the whole thin slab at its k-points, surface states and underside included, so they aren't the material's own. Where a molecule has no bound empty level, its LUMO is a state of its box. The dipole is the whole cell's, and is positive where its positive end is on top.", "in_order": [{"state": "the surface before the step", "is": "a minimum", "lengths_Å": {"O112–H114": 0.99}, "stiff_vibrations_per_cm": [1632, 3282, 3872], "bonded_neighbours_Å": {"O112": "H108 0.96, H114 0.99, Mg111 2.00", "H114": "O112 0.99"}, "bader_charges_e": {"O112": -1.28, "H114": 0.66}, "gap_eV": {"r²SCAN+rVV10": 5.75, "HSE06-D3(BJ)": 6.66}, "band_edges_from_the_vacuum_eV": {"r²SCAN+rVV10": {"highest_filled": -7.03, "lowest_empty": -1.28}, "HSE06-D3(BJ)": {"highest_filled": -7.89, "lowest_empty": -1.23}}, "dipole_e_Å": 0.36}, {"state": "the arriving gas", "is": "a molecule of HfC₈H₂₄N₄", "lengths_Å": {"Hf115–N126": 2.04}, "bonded_neighbours_Å": {"Hf115": "N117 2.03, N135 2.03, N144 2.04, N126 2.04", "N126": "C125 1.44, C127 1.45, Hf115 2.04"}, "bader_charges_e": {"Hf115": 2.4, "N126": -1.27}, "homo_lumo_gap_eV": {"r²SCAN+rVV10": 4.44, "HSE06-D3(BJ)": 4.79}}, {"state": "the adsorbed complex", "is": "a minimum off the path, the lowest that was found with the gas whole, which may lie at another site", "energy_eV": -1.91, "lengths_Å": {"Hf115–N126": 2.06, "Hf115–O112": 2.1, "N144–Mg111": 2.11}, "bonded_neighbours_Å": {"Mg111": "O98 1.93, O112 2.03, O105 2.25, O78 2.34, O104 2.40, N144 2.11", "O112": "H114 0.96, Mg111 2.03, Hf115 2.10", "Hf115": "N126 2.06, N135 2.07, N117 2.15, N144 2.23, O112 2.10", "N126": "C125 1.44, C127 1.45, Hf115 2.06", "N144": "C145 1.46, C143 1.47, Mg111 2.11, Hf115 2.23"}, "bader_charges_e": {"Mg111": 1.76, "O112": -1.33, "Hf115": 2.5, "N126": -1.25, "N144": -1.31, "sum over the atoms from the gas": 0.06}, "gap_eV": {"r²SCAN+rVV10": 3.71, "HSE06-D3(BJ)": 4.5}, "dipole_e_Å": 0.42, "other_bonds_since_the_reactants": "O104–Mg111, O105–H108 and Mg111–N144 formed, and H108–O112 parted"}, {"state": "the path's start", "is": "a minimum", "energy_eV": -1.56, "lengths_Å": {"H114–N126": 2.71, "Hf115–O112": 2.27, "O112–H114": 0.96, "Hf115–N126": 2.04}, "bonded_neighbours_Å": {"O112": "H114 0.96, Mg111 1.95, Hf115 2.27", "H114": "O112 0.96", "Hf115": "N144 2.03, N126 2.04, N117 2.07, N135 2.23, O112 2.27", "N126": "C125 1.45, C127 1.45, Hf115 2.04"}, "bader_charges_e": {"O112": -1.37, "H114": 0.59, "Hf115": 2.46, "N126": -1.26, "sum over the atoms from the gas": -0.02}, "gap_eV": {"r²SCAN+rVV10": 3.11, "HSE06-D3(BJ)": 3.92}, "dipole_e_Å": 0.05, "other_bonds_since_the_reactants": "O104–Mg111, O105–H108 and Mg111–N135 formed, and O78–Mg111, O105–Mg111 and H108–O112 parted"}, {"state": "the saddle", "is": "a saddle", "energy_eV": -1.18, "lengths_Å": {"H114–N126": 1.41, "Hf115–O112": 2.15, "O112–H114": 1.13, "Hf115–N126": 2.21}, "angles_deg": {"O112–H114–N126": 144, "Hf115–N126–H114": 70, "H114–O112–Hf115": 77, "N126–Hf115–O112": 68}, "imaginary_wavenumber_per_cm": 790, "bonded_neighbours_Å": {"O112": "H114 1.13, Mg111 1.92, Hf115 2.15", "H114": "O112 1.13, Hf115 2.18", "Hf115": "N144 2.02, N117 2.04, N135 2.20, N126 2.21, O112 2.15, H114 2.18, C116 2.87", "N126": "C127 1.45, C125 1.45, Hf115 2.21"}, "bader_charges_e": {"O112": -1.42, "H114": 0.57, "Hf115": 2.48, "N126": -1.25}, "gap_eV": {"r²SCAN+rVV10": 3.78, "HSE06-D3(BJ)": 4.59}, "dipole_e_Å": 0.51, "other_bonds_since_the_reactants": "O104–Mg111, O105–H108 and Mg111–N135 formed, and O105–Mg111 and H108–O112 parted"}, {"state": "the path's end", "is": "a minimum", "energy_eV": -2.32, "lengths_Å": {"H114–N126": 1.02, "Hf115–O112": 1.92, "O112–H114": 2.63, "Hf115–N126": 2.41}, "bonded_neighbours_Å": {"O112": "Hf115 1.92, Mg111 1.92", "H114": "N126 1.02", "Hf115": "O112 1.92, N117 2.04, N144 2.05, N135 2.26, N126 2.41", "N126": "H114 1.02, C127 1.47, C125 1.47, Hf115 2.41"}, "bader_charges_e": {"O112": -1.38, "H114": 0.38, "Hf115": 2.46, "N126": -1.1}, "gap_eV": {"r²SCAN+rVV10": 3.84, "HSE06-D3(BJ)": 4.56}, "dipole_e_Å": 0.67, "other_bonds_since_the_reactants": "O104–Mg111, O105–H108 and Mg111–N135 formed, and O78–Mg111, O105–Mg111 and H108–O112 parted"}, {"state": "the surface after the step", "is": "a minimum", "lengths_Å": {"Hf115–O112": 1.89}, "stiff_vibrations_per_cm": [2811], "bonded_neighbours_Å": {"O112": "Hf115 1.89, Mg111 1.95", "Hf115": "O112 1.89, N117 2.02, N144 2.04, N135 2.15"}, "bader_charges_e": {"O112": -1.36, "Hf115": 2.41}, "gap_eV": {"r²SCAN+rVV10": 4.13, "HSE06-D3(BJ)": 4.88}, "band_edges_from_the_vacuum_eV": {"r²SCAN+rVV10": {"highest_filled": -5.09, "lowest_empty": -0.96}, "HSE06-D3(BJ)": {"highest_filled": -5.73, "lowest_empty": -0.84}}, "dipole_e_Å": 0.65, "other_bonds_since_the_reactants": "O104–Mg111, O105–H108 and Mg111–N135 formed, and O105–Mg111 and H108–O112 parted"}, {"state": "the leaving gas", "is": "a molecule of C₂H₇N", "lengths_Å": {"H114–N126": 1.01}, "bonded_neighbours_Å": {"H114": "N126 1.01", "N126": "H114 1.01, C125 1.45, C127 1.45"}, "bader_charges_e": {"H114": 0.34, "N126": -1.03}, "homo_lumo_gap_eV": {"r²SCAN+rVV10": 5.15, "HSE06-D3(BJ)": 5.61}}]}, "structures": {"about": "Positions in Å of the reacting groups and the atoms that hold them, with the vacuum along +z. The slab is periodic in its plane, so two bonded atoms may be printed a cell apart. The minima and saddles are r²SCAN+rVV10's.", "the path's start": "Mg111 2.86 11.95 14.91; O112 3.02 13.82 15.42; H114 3.56 14.52 15.04; Hf115 3.53 13.60 17.62; C116 3.31 12.62 20.56; N117 4.19 13.03 19.49; C118 5.57 12.86 19.89; H119 3.43 11.56 20.82; H120 3.50 13.20 21.48; H121 2.26 12.78 20.29; H122 5.81 13.45 20.79; H123 6.25 13.17 19.10; H124 5.80 11.81 20.15; C125 6.14 14.31 16.13; N126 5.21 14.66 17.18; C127 5.67 15.81 17.94; H128 7.15 14.12 16.52; H129 5.82 13.40 15.61; H130 6.23 15.10 15.37; H131 6.65 15.62 18.41; H132 4.96 16.06 18.73; H133 5.78 16.70 17.30; C134 1.96 10.92 17.56; N135 3.14 11.52 16.92; C136 4.31 10.68 17.19; H137 1.07 11.54 17.39; H138 2.10 10.81 18.64; H139 1.75 9.93 17.15; H140 5.23 11.16 16.83; H141 4.43 10.50 18.27; H142 4.23 9.70 16.70; C143 1.88 15.56 19.39; N144 1.92 14.65 18.27; C145 0.63 14.55 17.61; H146 2.83 15.57 19.91; H147 1.65 16.59 19.07; H148 1.10 15.27 20.12; H149 0.66 13.82 16.80; H150 -0.16 14.23 18.31; H151 0.32 15.51 17.17", "the saddle": "Mg111 2.83 11.96 14.88; O112 2.86 13.79 15.49; H114 3.63 14.59 15.69; Hf115 3.39 13.46 17.54; C116 4.28 12.27 20.00; N117 4.77 13.24 19.03; C118 6.06 13.75 19.40; H119 4.94 11.40 20.08; H120 4.18 12.71 21.00; H121 3.28 11.90 19.72; H122 6.04 14.19 20.41; H123 6.38 14.52 18.70; H124 6.83 12.96 19.41; C125 5.88 14.68 15.98; N126 4.61 15.04 16.60; C127 4.60 16.42 17.05; H128 6.73 14.81 16.66; H129 5.87 13.63 15.66; H130 6.08 15.29 15.09; H131 5.34 16.60 17.85; H132 3.61 16.68 17.44; H133 4.83 17.10 16.22; C134 1.83 10.75 17.33; N135 3.09 11.38 16.91; C136 4.19 10.43 17.09; H137 0.99 11.43 17.19; H138 1.85 10.45 18.39; H139 1.61 9.85 16.74; H140 5.15 10.90 16.85; H141 4.25 10.07 18.13; H142 4.07 9.54 16.46; C143 1.70 14.66 19.88; N144 1.77 14.18 18.51; C145 0.48 14.29 17.85; H146 2.68 14.60 20.36; H147 1.37 15.70 19.92; H148 0.99 14.07 20.48; H149 0.53 13.95 16.82; H150 -0.29 13.69 18.37; H151 0.12 15.33 17.84", "the path's end": "Mg111 2.84 11.91 14.96; O112 2.77 13.80 15.35; H114 2.41 16.28 16.12; Hf115 3.43 13.89 17.14; C116 6.03 13.74 18.71; N117 5.45 13.94 17.39; C118 6.47 13.96 16.36; H119 6.61 12.81 18.76; H120 6.70 14.56 19.00; H121 5.24 13.68 19.47; H122 7.20 14.77 16.52; H123 6.02 14.10 15.38; H124 7.04 13.02 16.34; C125 4.35 16.62 15.64; N126 3.31 16.23 16.61; C127 3.27 17.16 17.75; H128 5.32 16.58 16.13; H129 4.34 15.93 14.80; H130 4.19 17.64 15.26; H131 4.20 17.05 18.31; H132 2.44 16.91 18.40; H133 3.18 18.20 17.42; C134 2.00 11.11 17.60; N135 3.24 11.64 17.01; C136 4.37 10.82 17.46; H137 1.14 11.68 17.24; H138 2.00 11.17 18.69; H139 1.84 10.06 17.32; H140 5.30 11.19 17.02; H141 4.49 10.83 18.55; H142 4.24 9.77 17.17; C143 2.24 14.21 20.09; N144 2.10 14.21 18.66; C145 0.73 14.47 18.27; H146 3.28 14.01 20.39; H147 1.96 15.18 20.54; H148 1.61 13.44 20.57; H149 0.61 14.47 17.18; H150 0.04 13.71 18.67; H151 0.37 15.45 18.64"}, "notes_on_the_results": {"doubts": ["The search met a form of the surface 0.41 eV below the one that it began from, and energies count from the lower. A state that doesn't share that form may be too high by about as much.", "By the adsorbed complex, H108–O112 parted too. The equation doesn't show that, and the energies include it.", "Another proposed path, which might be lower, came to nothing in DFT. It reacted in another way first.", "One of the potential's lowest adsorbed complexes reacted as DFT relaxed it, by this step or another, so there may be a way with no barrier, or a deeper well before the saddle.", "This path's product lies 0.7 eV above the lowest that was found in r²SCAN+rVV10, so the rise to it is this path's alone, and the step's may be far lower."]}, "run_times": ["search for the lowest product with the learned potential PET-MAD and D3(BJ), 3 runs (125 to 151 atoms): 821 to 1,090 s each on 16 vCPUs (AMD EPYC).", "first guesses at the step's saddles with the learned potential PET-MAD and D3(BJ), 3 runs (125 to 151 atoms): 531 to 627 s each on 16 vCPUs (AMD EPYC).", "relaxations with a learned potential, and not DFT, 4 runs (114 to 151 atoms): 42 to 95 s each on one shared H100.", "checks of the proposed structures with the learned potential PET-MAD and D3(BJ), 4 runs (125 to 151 atoms): 59 to 376 s each on 8 vCPUs (AMD EPYC, Intel Xeon).", "r²SCAN+rVV10 relaxation in our DFT code, with the learned potential PET-MAD choosing the steps, 21 runs (112 to 151 atoms): 32 to 405 s each on 16 vCPUs (AMD EPYC, Intel Xeon).", "r²SCAN+rVV10 single point in our DFT code, with a search for lower electronic states, 24 runs (112 to 151 atoms): 43 to 184 s each on 16 vCPUs (AMD EPYC, Intel Xeon).", "r²SCAN+rVV10 relaxation of a molecule in our DFT code, with the learned potential PET-MAD choosing the steps, 4 runs (3 to 21 atoms): 12 to 36 s each on 8 vCPUs (AMD EPYC).", "r²SCAN+rVV10 single point of a molecule in our DFT code, with a search for lower electronic states, 4 runs (3 to 21 atoms): 15 to 49 s each on 8 vCPUs (AMD EPYC).", "search for the step's paths with the learned potential PET-MAD and D3(BJ) (151 atoms): 5,397 s on 16 vCPUs (Intel Xeon).", "searches for saddles and their ends with a learned potential, and not DFT, 3 runs (151 atoms): 35 to 138 s each on one shared H100.", "turning groups about their bonds, with no energies: 4 s on 4 vCPUs (AMD EPYC).", "r²SCAN+rVV10 relaxation of a molecule in our DFT code, with the learned potential PET-MAD choosing the steps (37 atoms): 97 s on 16 vCPUs (AMD EPYC).", "r²SCAN+rVV10 single point of a molecule in our DFT code, with a search for lower electronic states (37 atoms): 53 s on 16 vCPUs (AMD EPYC).", "r²SCAN+rVV10 search for saddles and their ends in our DFT code, with the learned potential PET-MAD choosing the steps (151 atoms): 4,287 s on 16 vCPUs (Intel Xeon).", "relaxations with the learned potential PET-MAD and D3(BJ), 2 runs (141 atoms): 78 to 276 s each on 16 vCPUs (AMD EPYC, Intel Xeon).", "rev-vdW-DF2 single point in our DFT code, with a search for lower electronic states, 2 runs (114 to 141 atoms): 62 to 159 s each on 16 vCPUs (AMD EPYC, Intel Xeon).", "RPBE single point in our DFT code, with a search for lower electronic states, 2 runs (114 to 141 atoms): 42 to 44 s each on 16 vCPUs (AMD EPYC).", "HSE06-D3(BJ) single point in our DFT code, with a search for lower electronic states (141 atoms): 18 s on one H100.", "ωB97M-V single point in our DFT code, with a search for lower electronic states (141 atoms): 31 s on one H100.", "rev-vdW-DF2 single point of a molecule in our DFT code, with a search for lower electronic states (37 atoms): 39 s on 16 vCPUs (AMD EPYC).", "RPBE single point of a molecule in our DFT code, with a search for lower electronic states (37 atoms): 22 s on 16 vCPUs (AMD EPYC).", "HSE06-D3(BJ) single point of a molecule in our DFT code, with a search for lower electronic states (37 atoms): 14 s on one H200.", "ωB97M-V single point of a molecule in our DFT code, with a search for lower electronic states (37 atoms): 29 s on one H200.", "rev-vdW-DF2 single point of a molecule in our DFT code, with a search for lower electronic states (10 atoms): 27 s on 8 vCPUs (AMD EPYC).", "RPBE single point of a molecule in our DFT code, with a search for lower electronic states (10 atoms): 12 s on 8 vCPUs (AMD EPYC).", "HSE06-D3(BJ) single point of a molecule in our DFT code, with a search for lower electronic states (10 atoms): 25 s on 8 vCPUs (AMD EPYC).", "ωB97M-V single point of a molecule in our DFT code, with a search for lower electronic states (10 atoms): 101 s on 8 vCPUs (Intel Xeon).", "HSE06-D3(BJ) single point in our DFT code, with a search for lower electronic states (114 atoms): 17 s on one H200.", "ωB97M-V single point in our DFT code, with a search for lower electronic states (114 atoms): 29 s on one H200.", "rev-vdW-DF2 single points on 5 structures in our DFT code, with a search for lower electronic states (151 atoms): 311 s on 16 vCPUs (AMD EPYC).", "RPBE single points on 5 structures in our DFT code, with a search for lower electronic states (151 atoms): 206 s on 16 vCPUs (AMD EPYC).", "HSE06-D3(BJ) single points on 5 structures in our DFT code, with a search for lower electronic states (151 atoms): 84 s on one H100.", "ωB97M-V single points on 5 structures in our DFT code, with a search for lower electronic states (151 atoms): 159 s on one H100.", "r²SCAN+rVV10 force constants by finite differences in our DFT code, 7 runs (37 to 151 atoms): 407 to 1,799 s each on 16 vCPUs (AMD EPYC, Intel Xeon).", "r²SCAN+rVV10 force constants by finite differences in our DFT code (10 atoms): 280 s on 8 vCPUs (Intel Xeon)."]}